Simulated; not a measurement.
{"formula": "C22H42N4NiO6", "space_group": "P-1", "property": "refractive index and optical absorption", "method": {"name": "r²SCAN+rVV10 by independent particles, moved to HSE06's gap, without excitons, local fields, phonons or spin–orbit coupling", "program": "dft", "known_error": "We have no test on magnets, and in our tests on 54 other crystals with direct gaps over 1.2 eV, it missed the refractive index measured below the gap by 3% on average."}, "notes": ["In a magnet one shift for all transitions is crude, and those within an ion's own shell, which colour many such crystals, are missing.", "The onsets share the error of HSE06's gap. In our tests on 44 magnetic insulators of 3d metals, HSE06 missed the measured gap, mostly an edge of absorption, by 0.7 eV on average, and was usually too wide.", "Coordinates of k are in the reciprocal axes of the conventional cell.", "The remaining notes are on the crystal's structure and ground state.", "Without a U, the gap in r²SCAN+rVV10 of a compound with moments on an open d shell can be several times too narrow.", "r²SCAN+rVV10 can choose the wrong magnetic order, or give one to a crystal that really has none."], "caution": "Some of these results are doubtful; see the notes after them.", "values": {"refractive_index_at_long_wavelengths": 1.6, "electronic_permittivity": 2.56, "refractive_index_at_589_nm": 1.61, "refractive_index_at_589_nm_by_polarisation": {"at 7° from a": 1.59, "at 58° from c": 1.62, "at 35° from c": 1.64}, "birefringence_at_long_wavelengths": 0.051, "birefringence_at_589_nm": 0.054, "abbe_number": 69, "onset_of_direct_absorption_at_1_per_μm_eV": 5.86, "onset_above_band_gap_eV": 1.15, "onset_of_direct_absorption_at_10_per_μm_eV": 7.15, "direct_absorption_at_589_nm_per_μm": 0, "efficiency_of_an_ideal_solar_cell_0.5_μm_thick_by_direct_absorption_percent": 0.0}, "structure": {"cell": {"a": 7.107, "b": 9.167, "c": 10.127, "alpha": 107.31, "beta": 98.51, "gamma": 109.13}, "sites": [["N", "2i", 0.0307, 0.8213, 0.8331], ["N", "2i", 0.0805, 0.9145, 0.1614], ["H", "2i", 0.0592, 0.18, 0.8574], ["H", "2i", 0.0033, 0.623, 0.9766], ["H", "2i", 0.0692, 0.9747, 0.378], ["H", "2i", 0.108, 0.2777, 0.2027], ["H", "2i", 0.0926, 0.8377, 0.5073], ["H", "2i", 0.1095, 0.6683, 0.2543], ["H", "2i", 0.1693, 0.7177, 0.592], ["H", "2i", 0.167, 0.452, 0.6012], ["H", "2i", 0.2019, 0.4485, 0.4328], ["H", "2i", 0.2103, 0.9948, 0.7638], ["H", "2i", 0.1994, 0.6678, 0.786], ["H", "2i", 0.2536, 0.627, -0.0001], ["H", "2i", 0.2955, 0.2327, 0.5908], ["H", "2i", 0.3188, 0.8538, 0.3715], ["H", "2i", 0.3428, 0.8724, 0.909], ["H", "2i", 0.3702, 0.2401, 0.3007], ["H", "2i", 0.3666, 0.7002, 0.2449], ["H", "2i", 0.3828, 0.9358, 0.1622], ["H", "2i", 0.4357, 0.1219, 0.3925], ["H", "2i", 0.4486, 0.473, 0.8794], ["H", "2i", 0.4797, 0.3969, 0.5666], ["Ni", "1a", 0, 0, 0], ["C", "2i", 0.0513, 0.7678, 0.5769], ["C", "2i", 0.0587, 0.8908, 0.7195], ["C", "2i", 0.1065, 0.0383, 0.3028], ["C", "2i", 0.1637, 0.3701, 0.4966], ["C", "2i", 0.1662, 0.7051, -0.0011], ["C", "2i", 0.1947, 0.7669, 0.8765], ["C", "2i", 0.2343, 0.8385, 0.1496], ["C", "2i", 0.259, 0.7613, 0.2622], ["C", "2i", 0.3227, 0.1759, 0.3731], ["C", "2i", 0.326, 0.2972, 0.5157], ["C", "2i", 0.3781, 0.2936, 0.0298], ["O", "2i", 0.3107, 0.1577, 0.0473], ["O", "2i", 0.3427, 0.3121, 0.9106], ["O", "2i", 0.5057, 0.5723, 0.8513]], "relaxed_in": "r²SCAN+rVV10", "starting_structure": "a measured one from the Crystallography Open Database"}, "ground_state": {"method": "r²SCAN+rVV10", "program": "dft", "energy_above_hull_meV_per_atom": 79, "magnetic_order": "ferromagnetic", "kind_of_order_is_decided_in_this_method": false}, "notes_on_the_results": {"notes": ["Every transition is moved up by 1.66 eV, which makes the least direct gap 5.11 eV, as in HSE06. The band gap in HSE06 is 4.71 eV, and without a phonon or the flip of a spin nothing is absorbed between the two.", "The transition across r²SCAN+rVV10's least direct gap, at the zone-boundary point k = (0.5, −0.5, 0.5), is forbidden or nearly so: its Kane energy 2|p|²/m is under 0.01 eV. No transition at that point up to 3.0 eV higher has a mean Kane energy of 1 eV.", "Direct absorption that is under 1 per μm, but can still matter in a thick piece, begins at the least direct gap of 5.11 eV.", "Some polarisation reaches 1 per μm at 5.26 eV, but from 5.31 to 5.80 eV none does, and only at 6.58 eV do they all. The first polarisation lies at 34° from c and the last at 25° from a, 37° apart. In between, the strongest absorption falls back to 0.36 per μm, at 5.48 eV.", "Up to 12 eV, the mean ε₂, smoothed by 0.1 eV, has peaks of 0.93 at 7.2 eV and 1.7 at 9.9 eV.", "A weaker band lies below the main absorption, and the onset at 1 per μm may be either's.", "The remaining notes are on the crystal's structure and ground state.", "Its volume ends 6% smaller than in the measured structure from which it began. The calculation leaves out thermal and zero-point expansion.", "The magnetic order is undecided, since the lowest states are too close to rank with confidence. The spins lie 7.1 Å or more apart and hardly couple, so they would be paramagnetic at all but the lowest temperatures.", "The gap depends on the order: in r²SCAN+rVV10 and on the same k-points, another state, with opposed spins and no net moment, has a gap that is 0.06 eV wider."]}, "run_times": {"this_property": ["HSE06 single point with band energies (75 atoms, 18 k-points, bands at 6 k-points, spin-polarised): 1.9 min on 32 vCPUs (Intel Xeon).", "r²SCAN+rVV10 single point with independent-particle optics (75 atoms, 96 k-points, 264 bands, k·p interpolation between the k-points, spin-polarised): 3.5 min on 16 vCPUs (Intel Xeon).", "r²SCAN+rVV10 single point with independent-particle optics (75 atoms, 96 k-points, 1 k-point for the optics, 103 empty bands, spin-polarised): 4.2 min on 16 vCPUs (Intel Xeon).", "Together these used 3.1 vCPU-hours."]}}